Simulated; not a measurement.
{"formula": "Pt3CuGa", "space_group": "C2/c", "property": "relaxed structure and formation energy", "method": {"name": "r²SCAN", "program": "our DFT code", "known_error": "On alloys and other crystals with few anions or none in our tests, it missed measured formation enthalpies by 0.05 eV per atom and volumes by 1.5% on average. Its competing phases and elements may have used any of our builds. Put on one zero, their energies agreed within 0.13 meV per atom in nine of ten, but about one magnetic run in fifty ended in another state."}, "notes": ["A learned potential took the relaxation's first steps, and DFT finished it. No distortion of lower symmetry was looked for, except any that an order of spins or orbitals brings, so the crystal may be unstable against one.", "The values with spin–orbit coupling rest on a further run, with no atom moved. All the others leave it out. In our tests on six compounds, our DFT code and VASP differed by 0.01 eV per atom on average in the coupling's effect on the formation energy.", "The hull is built from a list of measured and predicted phases of these elements, in the same method. Most of those were relaxed by a learned potential and then loosely by DFT, which in a few left the potential's cell as it was.", "In our tests the cohesive energies of 22 transition metals missed by 0.4 eV per atom on average, and a compound carries its elements' errors in proportion.", "The states at the Fermi level are averaged over about 0.1 eV.", "A label such as Pt1 counts that element's sites, in the structure's order.", "The formation energy is relative to fcc Pt, fcc Cu and α-Ga.", "Our list of phases has no other structure of this formula, so none was compared."], "values": {"formation_energy_eV_per_atom": -0.394, "energy_above_hull_meV_per_atom": 49, "cohesive_energy_eV_per_atom": 5.15, "band_gap_eV": 0.0, "states_at_fermi_level_per_eV_per_atom": 0.42, "unenhanced_sommerfeld_coefficient_mJ_per_K2_per_mol_of_atoms": 0.98, "density_g_per_cm3": 16.7, "volume_Å3_per_atom": 14.29, "magnetic_order": "none", "formation_energy_with_spin_orbit_eV_per_atom": -0.365, "band_gap_with_spin_orbit_eV": 0.0, "states_at_fermi_level_with_spin_orbit_per_eV_per_atom": 0.44, "dimensions_of_bonding": 3, "is_polar": false, "nearest_neighbours_Å": {"Pt–Cu": 2.57, "Pt–Ga": 2.58}, "neighbours": {"Pt1": "2 Cu at 2.59 Å, 2 Ga at 2.60 Å and 7 Pt at 2.80 to 2.91 Å", "Pt2": "4 Ga (2 at 2.64 and 2 at 2.65 Å), 4 Cu (2 at 2.65 and 2 at 2.66 Å) and 4 Pt (2 at 2.80, 1 at 2.89 and 1 at 2.91 Å)", "Pt3": "2 Cu at 2.57 Å, 2 Ga at 2.58 Å and 7 Pt at 2.80 to 2.89 Å", "Cu": "8 Pt at 2.57 to 2.66 Å and 3 Ga (2 at 2.80 and 1 at 3.02 Å)", "Ga": "8 Pt at 2.58 to 2.65 Å and 3 Cu (2 at 2.80 and 1 at 3.02 Å)"}, "lowest_mixture_of_other_formulas": [{"formula": "Pt3Cu2Ga", "space_group": "C2/m", "share_of_atoms": 0.6, "formation_energy_eV_per_atom": -0.419, "structure_is_from": "our own calculations"}, {"formula": "Pt3Ga", "space_group": "P4/mbm", "share_of_atoms": 0.4, "formation_energy_eV_per_atom": -0.48, "structure_is_from": "the Materials Project"}], "energy_above_that_mixture_meV_per_atom": 49}, "structure": {"cell": {"a": 4.356, "b": 15.272, "c": 4.361, "beta": 99.89}, "sites": [["Pt", "4e", 0, 0.0588, 0.25], ["Pt", "4e", 0, 0.2496, 0.25], ["Pt", "4e", 0, 0.4387, 0.25], ["Cu", "4e", 0, 0.8493, 0.25], ["Ga", "4e", 0, 0.6517, 0.25]], "relaxed_in": "r²SCAN", "before_relaxation": {"source": "a calculated one from the Alexandria database", "space_group": "C2/c", "cell": {"a": 4.374, "b": 15.582, "c": 4.374, "beta": 98.82}, "sites": [["Pt", "4e", 0, 0.0583, 0.25], ["Pt", "4e", 0, 0.2496, 0.25], ["Pt", "4e", 0, 0.439, 0.25], ["Cu", "4e", 0, 0.8493, 0.25], ["Ga", "4e", 0, 0.6519, 0.25]]}}, "notes_on_the_results": {"notes": ["No lower state came from starting with parallel spins."]}, "run_times": {"relaxation_and_ground_state": ["The learned potential PET-MAD, first guess at the structure, which DFT may not use (10 atoms): 13 s on 4 vCPUs (AMD EPYC).", "Our DFT code, r²SCAN single point, 2 runs (10 atoms): 20 s (60 k-points, spin-polarised) and 20 s (240 k-points, light settings) on 4 vCPUs (AMD EPYC).", "Our DFT code, r²SCAN single point, 3 runs (10 atoms): from 8 s to 13 s (both of those: 240 k-points, spin-polarised, light settings) on 16 vCPUs (AMD EPYC), summing to 30 s.", "Our DFT code, r²SCAN relaxation, 2 runs (10 atoms, 7 steps): 11 s (280 k-points) and 31 s (675 k-points) on 16 vCPUs (AMD EPYC).", "Our DFT code, r²SCAN single point with band energies (10 atoms, 336 k-points, bands at 440 k-points): 15 s on 16 vCPUs (AMD EPYC).", "Our DFT code, r²SCAN single point with density of states (10 atoms, 135 k-points, 1,080-point k-mesh for the density of states): 12 s on 16 vCPUs (AMD EPYC).", "Our DFT code, r²SCAN+SOC single point with density of states (10 atoms, 135 k-points, 1,080-point k-mesh for the density of states): 54 s on 16 vCPUs (AMD EPYC).", "Together these used 44 vCPU-minutes."]}}